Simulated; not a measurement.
{"formula": "Cu2V3W(PO4)6", "space_group": "P1", "property": "magnetic moments under pressure", "method": {"name": "r²SCAN+U (U = 1 eV on V and 3 eV on W), from cells of slightly less and more volume with the shape and atoms relaxed, at 0 K", "program": "dft", "known_error": "In our tests of r²SCAN on three strongly magnetic metals, the net moment's fall with pressure was within 12% of the measured one in two of them, but three times too small in YFe₂, and in 29 crystals whose d ln m/d ln V was 1 or more, another meta-GGA found no magnetic order in half, and typically differed by a factor of two in the rest."}, "notes": ["The values leave out spin–orbit coupling.", "The remaining notes are on the crystal's structure and ground state.", "r²SCAN binds monovalent Cu in oxides too weakly against divalent Cu and the metal, by about 0.1 eV for each Cu atom in our test against measurement. So it makes Cu₂O unstable against CuO and Cu, though the real one is stable.", "The magnetic orders were compared without spin–orbit coupling, which is strong on W, and can change which is lowest.", "r²SCAN+U can choose the wrong magnetic order, or give one to a crystal that really has none.", "With a U, an order of the d orbitals can distort a crystal far more than it really does."], "caution": "Some of these results are doubtful; see the notes after them.", "structure": {"cell": {"a": 8.517, "b": 8.544, "c": 8.61, "alpha": 90.37, "beta": 119.41, "gamma": 119.29}, "sites": [["Cu", "1a", 0, 0, 0], ["Cu", "1a", 0.1486, 0.3899, 0.6996], ["V", "1a", 0.4402, 0.8159, 0.8224], ["V", "1a", 0.4539, 0.3119, 0.3328], ["V", "1a", 0.8658, 0.9567, 0.5499], ["W", "1a", 0.8791, 0.4744, 0.0606], ["P", "1a", 0.3614, 0.1474, 0.925], ["P", "1a", 0.3779, 0.6345, 0.1567], ["P", "1a", 0.6534, 0.1358, 0.6495], ["P", "1a", 0.6526, 0.6373, 0.7283], ["P", "1a", 0.9415, 0.1357, 0.2271], ["P", "1a", 0.9423, 0.6209, 0.4515], ["O", "1a", 0.1207, 0.6099, 0.6185], ["O", "1a", 0.1434, 0.1495, 0.2574], ["O", "1a", 0.1573, 0.6039, 0.1066], ["O", "1a", 0.1953, 0.168, 0.7566], ["O", "1a", 0.3055, 0.1234, 0.0734], ["O", "1a", 0.3599, 0.4508, 0.1773], ["O", "1a", 0.3654, 0.981, 0.8743], ["O", "1a", 0.3798, 0.6613, 0.9827], ["O", "1a", 0.4655, 0.6164, 0.7315], ["O", "1a", 0.5026, 0.1502, 0.4667], ["O", "1a", 0.5176, 0.9443, 0.6624], ["O", "1a", 0.5561, 0.7993, 0.3367], ["O", "1a", 0.5714, 0.4903, 0.5648], ["O", "1a", 0.589, 0.3341, 0.0087], ["O", "1a", 0.7277, 0.4298, 0.3711], ["O", "1a", 0.7582, 0.2989, 0.8211], ["O", "1a", 0.7624, 0.9743, 0.035], ["O", "1a", 0.8095, 0.8423, 0.7378], ["O", "1a", 0.8122, 0.6378, 0.924], ["O", "1a", 0.8471, 0.159, 0.6506], ["O", "1a", 0.9229, 0.1008, 0.3891], ["O", "1a", 0.9428, 0.7891, 0.5085], ["O", "1a", 0.9577, 0.3204, 0.2113], ["O", "1a", 0.9792, 0.6435, 0.2903]], "relaxed_in": "r²SCAN+U (U = 1 eV on V and 3 eV on W)", "starting_structure": "a calculated one from the Materials Project"}, "values": {"log_moment_slope_with_log_volume": null, "hydrostatic_bulk_modulus_GPa": null}, "ground_state": {"method": "r²SCAN+U", "program": "dft", "energy_above_hull_meV_per_atom": 31, "magnetic_order": "ferrimagnetic", "kind_of_order_is_decided_in_this_method": false}, "notes_on_the_results": {"notes": ["Under pressure the structure rearranges, with atoms moving by up to 0.20 Å, so the numbers that follow may be far off, and don't count as results. With 2% less and more volume (steps of 0.02 in ln V), and the shape and atoms relaxed, in the same magnetic order, the pressure changes by +1.91 and −0.70 GPa, which is a bulk modulus of 65.4 GPa. Each 1% of volume changes a by 0.24%, b by 0.44% and c by 0.21%, and the angles too. The integral of the spin density's size, which is 0.23 μB per atom, changes by +0.47% when squeezed and by −11.83% when stretched. Those make no single slope, as where the spin state changes. The squeezed side alone gives a d ln m/d ln V of −0.23 and the stretched side −5.91, and neither counts as a result.", "Its elastic constants didn't settle whether the structure is mechanically stable, and these results are for it with its symmetry kept.", "The remaining notes are on the crystal's structure and ground state.", "The crystal's relaxation moved far from the starting structure.", "The crystal's relaxation began in space group R3 with 36 atoms in the primitive cell, and didn't keep that symmetry.", "The magnetic order is undecided, since the lowest states are too close to rank with confidence.", "The ground state's Fermi level lies about 0.3 eV below a gap of about 0.8 eV, with 2 holes between them for every 36 atoms.", "The crystal comes out as a metal with its U, which suits insulators: a U favours moments, and an order of charges or orbitals that would open a gap can be missed."]}, "run_times": {"this_property": ["r²SCAN+U relaxation in a fixed cell, 11 runs (36 atoms, 6×6×6 k-mesh, spin-polarised): from 8.5 min (3 steps) to 39 min (21 steps) on 16 vCPUs (AMD EPYC), summing to 3.0 h."]}}